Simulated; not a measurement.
{"formula": "Ba3GeO", "space_group": "Pm-3m", "property": "phonon-limited electrical resistivity", "method": {"name": "An attempt at harmonic phonons and their coupling to the electrons by linear response in r²SCAN, without spin–orbit coupling", "program": "dft", "known_error": "In our tests, several metals that have been made had an imaginary phonon in PBEsol, and of the 48 that didn't, three had one in r²SCAN."}, "notes": ["The second relaxation and the linear response have no dispersion forces."], "caution": "The crystal's structure or ground state is in some doubt; see the notes after the results.", "values": {"resistivity_300K_microohm_cm": null}, "structure": {"cell": {"a": 5.343}, "sites": [["Ba", "3c", 0, 0.5, 0.5], ["Ge", "1a", 0, 0, 0], ["O", "1b", 0.5, 0.5, 0.5]], "relaxed_in": "r²SCAN+rVV10", "starting_structure": "a calculated one from the Open Quantum Materials Database"}, "ground_state": {"method": "r²SCAN+rVV10", "program": "dft", "energy_above_hull_meV_per_atom": 35, "magnetic_order": "none"}, "notes_on_the_results": {"notes": ["No value is given. In r²SCAN it has an imaginary harmonic phonon, of 4.1i meV at q = (0.33, 0.33, 0.33) in the reciprocal axes of the cell that is given. The crystal may distort, or be held by its atoms' own motion, or the functional may be wrong. A mode this small can also come from too few k-points. In that phonon, Ba has 100% of the atoms' mean square displacement. Of the mean square motion between Ba and its nearest neighbours (O), nearly all is across the bonds. For the linear response, the crystal was first relaxed again in r²SCAN, where its volume is 1.8% larger.", "The remaining notes are on the crystal's structure and ground state.", "The crystal lies 35 meV per atom above another structure of this formula, one from the Materials Project in space group Pnma.", "The ground state's bands, in r²SCAN+rVV10, touch or overlap only slightly, and that functional can close a real gap."]}, "run_times": {"this_property": ["r²SCAN single point (5 atoms, 54 k-points): 5 s on 4 vCPUs (Intel Xeon).", "r²SCAN relaxation, 2 runs (5 atoms): 8 s (9×9×9 k-mesh, 2 steps) and 11 s (256 k-points, 4 steps) on 4 vCPUs.", "r²SCAN DFPT electron–phonon coupling with its ground state, Boltzmann resistivity and Eliashberg equations, stopped early after an imaginary phonon (5 atoms, 6×6×6 k-mesh, 3×3×3 q-mesh): 3.8 min on 16 vCPUs (Intel Xeon).", "Together these used 63 vCPU-minutes."]}}